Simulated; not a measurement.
{"step": "SiClN(C(CH3)(NCH3))(CH3)* → SiN(C(CH3)(NCH3))(CH3)* + Cl*", "face": "ScSi(010)", "about": "Part of a network of reactions for the thermal atomic layer deposition of ScSi on itself. The slab was cut from the crystal at rev-vdW-DF2's lattice (a = 3.975, b = 9.870, c = 3.658 Å), and is 7.6 Å thick, with its lowest 50% of atoms held and Sc and Si outermost. In rev-vdW-DF2 it had the lowest surface energy of 26 endings of 9 low-index faces that aren't polar, each in its smallest cell, at chemical potentials midway between those of the film's equilibria with its two neighbouring solids. In rev-vdW-DF2's tests of this slab with Cl, CO and an adatom, a finer k-mesh than the energies' moved an energy of adsorption by up to 0.01 eV (0.6%), a wider cell (where the site was the same) by 0.007 eV (0.3%), and more held layers by 0.02 eV (1.1%), where the percentages are of those energies' mean size. Its low work function can bring the program's warning of density in the vacuum, but 7.5 Å more vacuum moved the energies of HN(CH₃)₂, CH₃ and Br by at most 0.001 eV (0.1% of their binding).", "method": "Plane-wave PAW DFT in our DFT code. rev-vdW-DF2 made the structures and vibrations, from starts that learned potentials proposed, and r²SCAN+rVV10, optB88-vdW and RPBE are single points on those structures. optB88-vdW is close kin to rev-vdW-DF2, so their agreement shows little, and RPBE has no dispersion, so it binds large fragments too weakly. A star marks what is adsorbed. Each fragment is alone in its cell on a clean face, where a film that grows is crowded and rough. Energies are electronic, with no zero-point energy unless they say so. The slab is Sc32Si32, with its lowest 32 atoms held, in a cell of 1.16 nm² by 25 Å, with a dipole correction. Its k-mesh is 2×2 shifted for structures and 3×3 for energies, which are extrapolated from a Gaussian smearing of 0.2 eV. Each energy had a search for lower electronic states. rev-vdW-DF2's also tested for a magnet, and the other methods have spin only where it found one. Wavenumbers are with the slab held still, so by the reduced mass the stretch of a bond to one of its atoms is too low, by up to about half where that atom is much the lighter. Reactants and products are each at their lowest found, and apart, from runs that aren't among those timed here. Atoms count as bonded within 1.22 times the sum of their covalent radii plus 0.1 Å, and hollows of different stacking aren't told apart.", "search": "The learned potential PET-MAD began 18 scans and 40 guesses with the bonds half made, and refined the lowest, which it also tried at 24 other places. Another learned potential climbed from 32 copies of the lowest tops. A second search began from a low pose of SiClN(C(CH3)(NCH3))(CH3)* that DFT had relaxed. DFT tried 4 of the lowest paths, and a lower one may exist. Moves between sites and conformers are taken to be faster than the step. One calculator jumped between all these structures, which is the likely cause of any warning on its trajectory's energy.", "known_errors": ["Against 15 barriers of small molecules on Ru, Rh, Ir and NiAl, derived from measurements (three are those of functionals that match molecular beams, one of them RPBE), the mean absolute error was 0.41 eV (46% of the mean size) in rev-vdW-DF2, 0.50 (55%) in r²SCAN+rVV10, 0.35 (39%) in optB88-vdW and 0.16 (18%) in RPBE. On average rev-vdW-DF2 put the 7 from the gas 0.56 eV (77%) too low, the 5 splittings on the surface 0.29 eV (31%) too low and the 3 recombinations 0.28 eV (22%) too high. In rev-vdW-DF2, 29 differences between them of over 0.2 eV (0.87 on average) were 58% off, and 86% had the right sign. So rev-vdW-DF2 missed our pass mark (0.2 eV and 25%, with differences under 50% off and 85% right in sign). RPBE met it. Trends between faces are barely tested. No measured case had a halogen, a precursor or a large ligand, or was on Mo or a silicide.", "A random 162 steps were searched again on PET-MAD alone, about three times as hard and from another seed. In rev-vdW-DF2 its top was over 0.1 eV lower (about 14% of a typical barrier) in 24, and that much higher in 11. Only 10 of the lower ones were converged saddles that lead to the products, and those were at most 0.5 eV lower.", "As a test of the program alone, VASP made r²SCAN+rVV10 single points on the same structures for 1099 steps of smaller fragments without spin. Its barriers differed from our DFT code's by a mean 0.004 eV (0.6% of their mean size), and by at most 0.03."], "outcome": "In DFT a rough band between a minimum of the reactants and one of the products showed no saddle above both, so the top is the highest minimum on it.", "top_above_the_reactants_eV": {"rev-vdW-DF2": 0.0, "r²SCAN+rVV10": 0.0, "optB88-vdW": 0.0, "RPBE": 0.0, "range": "0.00 eV, of values near zero (0.00 eV without RPBE)"}, "reaction_energy_eV": {"rev-vdW-DF2": -1.12, "r²SCAN+rVV10": -1.26, "optB88-vdW": -1.12, "RPBE": -1.37, "range": "0.25 eV, 21% of their mean size (0.14 eV without RPBE)", "signs": "agree"}, "rates": {"about": "By transition-state theory, at kT/h over the highest in free energy of the top and the two sides, with no tunnelling, diffusion or count of equivalent paths. Where two fragments meet, a constant is per site, and is to be multiplied by both coverages. The adsorbate's atoms vibrate harmonically on a rigid slab, with imaginary modes and those under 50 cm⁻¹ raised to that, which understates the entropy of what is loosely bound.", "°C": [200, 300, 400], "forward": {"rev-vdW-DF2_zero_point_change_to_the_top_eV": 0.0, "rev-vdW-DF2_prefactor_over_the_top_at_300_°C_per_s": "1.1e+13", "log10_rate_constant_per_s": {"rev-vdW-DF2": [12.9, 13.0, 13.1], "r²SCAN+rVV10": [13.0, 13.0, 13.1], "optB88-vdW": [12.9, 13.0, 13.1], "RPBE": [12.9, 13.0, 13.1], "range": [0.1, 0.0, 0.0], "range_without_RPBE": [0.1, 0.0, 0.0]}}, "backward": {"rev-vdW-DF2_zero_point_change_to_the_top_eV": -0.04, "rev-vdW-DF2_prefactor_over_the_top_at_300_°C_per_s": "3.0e+12", "log10_rate_constant_per_s": {"rev-vdW-DF2": [0.9, 3.0, 4.5], "r²SCAN+rVV10": [-0.5, 1.8, 3.5], "optB88-vdW": [0.9, 3.0, 4.5], "RPBE": [-1.7, 0.8, 2.6], "range": [2.6, 2.2, 1.9], "range_without_RPBE": [1.4, 1.2, 1.0]}}}, "in_rev-vdW-DF2": {"apart": {"SiClN(C(CH3)(NCH3))(CH3)*": "N to 1 Sc (×2); C to 2 Sc; Si to 3 Sc and 1 Si; Cl to 1 Sc", "SiN(C(CH3)(NCH3))(CH3)*": "N to 1 Sc (×2); Si to 4 Sc and 1 Si", "Cl*": "Cl to 2 Sc"}, "along_the_path": {"before": {"eV_against_the_top_on_the_structures_mesh": 0.0, "parting_Si16–Cl17_Å": 2.51, "bonded": "N to 1 Sc (×2); C to 2 Sc; Si to 3 Sc and 1 Si; Cl to 1 Sc"}, "top": {"eV_against_the_top_on_the_structures_mesh": 0.0, "parting_Si16–Cl17_Å": 2.51, "bonded": "N to 1 Sc (×2); C to 2 Sc; Si to 3 Sc and 1 Si; Cl to 1 Sc"}, "after": {"eV_against_the_top_on_the_structures_mesh": -0.67, "parting_Si16–Cl17_Å": 4.27, "bonded": "N to 1 Sc (×2); C to 2 Sc; Si to 3 Sc and 1 Si; Cl to 2 Sc"}}, "at_the_top": {"bonds_to_the_slab_Å": {"N5–Sc(s)": [1.98], "C6–Sc(s)": [2.39, 2.47], "N11–Sc(s)": [2.34], "Si16–Si(s)": [2.42], "Si16–Sc(s)": [2.59, 3.01, 3.29], "Cl17–Sc(s)": [2.52]}, "own_bonds_Å": {"C1–N5": 1.45, "N5–C6": 1.42, "C6–C7": 1.53, "C6–N11": 1.5, "N11–C12": 1.48, "N11–Si16": 1.77, "Si16–Cl17": 2.51}, "bader_charge_e": -1.75, "bader_charges_e": {"C1": 0.36, "N5": -1.17, "C6": 0.27, "C7": -0.01, "N11": -1.44, "C12": 0.3, "Si16": 0.75, "Cl17": -0.7}, "work_function_eV": {"clean": 2.93, "with_it": 3.42}, "d_band_centre_of_the_bonded_atoms_when_clean_eV": 1.38, "largest_move_of_a_slab_atom_Å": 0.39, "wavenumbers_cm-1": "55 68 85 98 102 125 159 172 195 200 206 225 238 265 296 318 351 365 419 485 589 641 765 843 987 999 1034 1057 1074 1091 1134 1162 1185 1334 1386 1393 1404 1420 1432 1435 1440 1452 2840 2863 2896 2915 2921 2972 2985 2986 3000", "structure_Å": "C1 0.00 0.00 3.59; H2 -0.29 0.90 4.17; H3 0.77 -0.55 4.17; H4 -0.89 -0.64 3.52; N5 0.45 0.33 2.26; C6 1.58 1.18 2.10; C7 2.86 0.70 2.78; H8 2.82 0.76 3.88; H9 3.76 1.28 2.48; H10 3.04 -0.35 2.50; N11 1.38 2.64 2.38; C12 1.95 3.25 3.61; H13 1.71 4.32 3.62; H14 3.04 3.15 3.63; H15 1.53 2.79 4.52; Si16 0.00 3.51 1.69; Cl17 -2.15 2.59 2.60; Sc(s) 0.30 0.08 0.30; Sc(s) 2.47 2.49 0.31; Si(s) -0.10 2.68 -0.58; Sc(s) -0.31 5.44 -0.01; Sc(s) -2.78 2.65 0.17"}}, "notes": ["Another path has a saddle in rev-vdW-DF2, at +0.49 eV from this top."], "run_times": ["a search for a fragment's poses with the learned potential PET-MAD (81 atoms): 953 s on 16 vCPUs (Intel Xeon).", "a search for a step's saddles with the learned potential PET-MAD, 2 runs (81 atoms): 1,292 to 2,230 s each on 16 vCPUs (AMD EPYC, Intel Xeon).", "rev-vdW-DF2 search for a saddle and its ends in our DFT code, with the learned potential PET-MAD choosing the steps, 3 runs (81 atoms): 692 to 1,356 s each on 16 vCPUs (AMD EPYC, Intel Xeon).", "rev-vdW-DF2 relaxation of a slab in our DFT code (64 atoms): 66 s on 16 vCPUs (Intel Xeon).", "rev-vdW-DF2 single point on a slab in our DFT code, with a search for lower electronic states, 3 runs (64 to 81 atoms): 26 to 308 s each on 16 vCPUs (AMD EPYC, Intel Xeon).", "r²SCAN+rVV10 single point on a slab in our DFT code, with a search for lower electronic states, 2 runs (64 to 81 atoms): 87 to 99 s each on 16 vCPUs (AMD EPYC).", "optB88-vdW single point on a slab in our DFT code, with a search for lower electronic states, 2 runs (64 to 81 atoms): 34 to 71 s each on 16 vCPUs (AMD EPYC).", "RPBE single point on a slab in our DFT code, with a search for lower electronic states, 2 runs (64 to 81 atoms): 37 to 48 s each on 16 vCPUs (AMD EPYC, Intel Xeon).", "searches for saddles and their ends with a learned potential, and not DFT (81 atoms): 33 s on one shared H100.", "rev-vdW-DF2 force constants of an adsorbate by finite differences in our DFT code, 3 runs (81 atoms): 614 to 843 s each on 16 vCPUs (AMD EPYC, Intel Xeon)."]}